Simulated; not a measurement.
{"formula": "Be", "space_group": "P6_3/mmc", "property": "the elastic constants, and the bulk, shear and Young's moduli", "method": {"name": "small strains, starting from the crystal as relaxed in r²SCAN+D3", "program": "our DFT code", "run_in": "r²SCAN+D3", "as_run": ["Our DFT code strained the relaxed crystal, in r²SCAN+D3."], "in_general": "The cell is strained slightly along each independent direction, its atoms are relaxed, and the elastic constants are read from the stresses, in the ground state's own method and magnetic order. The moduli are Hill's means for a dense polycrystal at 0 K. They say how a perfect crystal gives at first, and nothing of when it yields or breaks. Our DFT code, VASP or ABINIT gives the forces and stresses, and our own scripts fit the constants to them. Outside our DFT code they also relax the atoms, and they correct VASP's stress for its cutoff."}, "notes": ["Our DFT code strained the relaxed crystal, in r²SCAN+D3."], "values": {"bulk_modulus_in_GPa": 130, "shear_modulus_in_GPa": 176, "Young's_modulus_in_GPa": 364}, "structure": {"cell": {"a": 2.239, "c": 3.541}, "sites": [["Be", "2c", "1/3", "2/3", 0.25]], "relaxed_in": "r²SCAN+D3", "starting_structure": "a measured one from the Crystallography Open Database"}, "notes_on_the_results": {"notes": ["Elastic constants in GPa (atoms relaxed under strains of about 2%, x along a and y in the plane of a and b): C₁₁ = 346, C₁₂ = 28.2, C₁₃ = −0.2, C₃₃ = 422, C₄₄ = 182.", "A polycrystal, by Hill's mean: bulk modulus 130 GPa, shear modulus 176 GPa, Young's modulus 364 GPa, Poisson's ratio 0.03."]}, "run_times": {"this_calculation": ["Our DFT code, r²SCAN+D3 relaxation in a fixed cell for the elastic constants, 4 runs (2 atoms, 29,808 k-points): from 2 s (1 step) to 19 s (3 steps) on 16 vCPUs, summing to 39 s."]}}